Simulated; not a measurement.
{"title": "AsH₃(g) → AsH₂* + H*, at two bonded surface atoms (bare Ga and bare N) on GaAs(110)", "sort": "dissociative adsorption", "process": "epitaxy on GaAs from the vapour, or its doping, pretreatment or contamination", "equation": "AsH₃(g) → AsH₂* + H*", "surface": "GaAs(110): unreconstructed, and the face of cleavage rather than the usual one of growth. It is clean. The site is two bonded surface atoms (Ga and N), which are bare. In the equation, * marks a group on the surface.", "molecules": ["arsine"], "series": [{"series": "dissociative adsorption, as the site's atoms change (reaction: AsH₃(g) → AsH₂* + H*; crystal: GaAs; face: (110); cover of the other sites: none; site: two bonded surface atoms)", "what_changes": "the site's atoms", "here": "at two bonded surface atoms (bare Ga and bare N)"}, {"series": "dissociative adsorption, as the reaction changes (crystal: GaAs; face: (110); cover of the other sites: none; at two bonded surface atoms (bare Ga and bare N))", "what_changes": "the reaction", "here": "AsH₃(g) → AsH₂* + H*"}], "method": {"slab": "The slab has 5 atomic layers, and was built at the bulk's r²SCAN+rVV10 lattice constants. Its lowest layer is held, as is the underside's ending of H. The top's reconstruction and cover were chosen, and weren't tested against others. For this record DFT relaxed all but the 24 held atoms of the slab's 72 (Ga₃₀As₂₉NH₁₂), in a periodic cell of 11.98 by 11.30 Å at 90° (1.35 nm²) that is 25 Å high.", "dft": "Plane-wave PAW DFT in our DFT code, with a cutoff of 510 eV (around which the plane waves fade out), a 2×2 mesh of k-points shifted from Γ by 0.5 and 0.5 of a step, Gaussian smearing of 0.02 eV and a dipole correction. Each gas is one molecule in a box, at the same cutoff. Structures were converged on r²SCAN+rVV10's own forces, to 0.03 eV/Å unless a doubt says otherwise, by our optimiser, in which a learned potential only chooses the next point. Each energy is then a single point with a search for lower electronic states, magnetic ones included. The values in HSE06-D3(BJ), rev-vdW-DF2, RPBE and ωB97M-V are such single points on r²SCAN+rVV10's structures, and not those methods' own minima or saddles. RPBE has no dispersion term, so can put a state that dispersion binds, as it does a large adsorbed molecule, far too high.", "search": "Paths were searched with the potential PET-MAD (PET-MAD-S 1.6, learned from r²SCAN without spin), with D3(BJ) added. From 2 choices of reacting atoms it relaxed 105 poses with the bonds half made, tried to climb from 17 of them to saddles, and drove the bonds from 10 other starts, and found 17 paths, repeats included. The choices were of these sorts: AsH₂ goes to the Ga atom and H to the N atom; AsH₂ goes to the N atom and H to the Ga atom. 5 of the lowest paths were then tried in DFT. The record gives one that runs downhill from the gas if there is one, and otherwise the lowest, preferring those without side reactions. Each saddle has a negative curvature in DFT, and was followed down on both sides. A lower path, or another reaction altogether, may exist. Any barrier between the gas and the path's start wasn't searched for in DFT.", "zero_point_terms": "They are harmonic, from the vibrations of 10 atoms at and around the reacting bonds, with all the others held. Each is for r²SCAN+rVV10's own states, and needn't suit a method whose value is between others.", "warnings": "The optimiser's points go through the program's interface for dynamics, which can warn of a trajectory's energy whenever the search jumps to an unrelated structure. A real change of electronic state at a given structure shows against its single point, and is then listed as a doubt."}, "known_errors": ["This sort of step missed our check against measurements. Against 3 measured activation energies of hydrides' and HCl's sticking on Si(001) and Ge(001), with zero-point terms added and the lowest of our mechanisms for each, r²SCAN+rVV10 was off by 0.33 eV on average (98% of their mean size), and too low in each. On the same structures the error was 0.26 eV (77%) in HSE06-D3(BJ), 0.21 eV (62%) in rev-vdW-DF2, 0.19 eV (57%) in RPBE. An apparent activation energy of sticking is only a rough measure of the saddle's energy from the gas.", "In 94 random steps of this kind, a second search with two to four times the tries found a path more than 0.1 eV lower, or one with no barrier, in 6, where barriers averaged 1.0 eV. Six slower ones hadn't ended, and neither search can find a mechanism that wasn't among its routes.", "On our structures, mostly of non-metals, VASP's single points repeated 133 of r²SCAN+rVV10's barriers to 0.008 eV on average (1% of their mean size), and 159 reaction energies to 0.012 eV (1%). A finer k-mesh moved such values by under 0.01 eV on average (under 1%), and by 0.17 eV at most.", "Energies are electronic ones, extrapolated to no smearing, with no zero-point, thermal or entropy terms and no spin–orbit coupling. They hold for this slab and coverage, and the slab's size wasn't varied for this case."], "reacting_bonds": {"site_and_mechanism": "AsH₂ goes to the Ga atom and H to the N atom", "bonds_to_form": ["As73–Ga5", "H74–N2"], "bonds_to_break": ["As73–H74"]}, "outcome": "One saddle was found on the path.", "values": [{"quantity": "barrier", "definition": "The energy of the saddle less that of the adsorbed complex. The path itself starts 0.28 eV above the latter, and no barrier between those two was calculated.", "eV": {"r²SCAN+rVV10": 0.9, "HSE06-D3(BJ)": 0.96, "rev-vdW-DF2": 0.8, "RPBE": 0.8, "ωB97M-V": 1.09}, "agreement": "The slab's 4 methods with dispersion span 0.29 eV, or 32% of r²SCAN+rVV10's value.", "zero_point_term_to_add_eV": {"r²SCAN+rVV10": -0.12}}, {"quantity": "saddle's energy from the gas", "definition": "The energy of the saddle less that of the reactants apart. It's negative where the saddle lies below the gas's level.", "eV": {"r²SCAN+rVV10": 0.22, "HSE06-D3(BJ)": 0.12, "rev-vdW-DF2": 0.27, "RPBE": 0.71, "ωB97M-V": 0.41}, "agreement": "The slab's 4 methods with dispersion agree on the sign, and span 0.29 eV, or 132% of r²SCAN+rVV10's value. RPBE, without dispersion, has the same sign as r²SCAN+rVV10.", "zero_point_term_to_add_eV": {"r²SCAN+rVV10": -0.06}}, {"quantity": "reverse barrier", "definition": "The energy of the saddle less that of the path's end.", "eV": {"r²SCAN+rVV10": 2.02, "HSE06-D3(BJ)": 2.12, "rev-vdW-DF2": 1.91, "RPBE": 1.91, "ωB97M-V": 2.29}, "agreement": "The slab's 4 methods with dispersion span 0.38 eV, or 19% of r²SCAN+rVV10's value.", "zero_point_term_to_add_eV": {"r²SCAN+rVV10": -0.2}}, {"quantity": "adsorption energy", "definition": "The energy of the adsorbed complex less that of the reactants apart. It's negative where the gas binds, before it reacts. Only places near the reacting sites were searched.", "eV": {"r²SCAN+rVV10": -0.68, "HSE06-D3(BJ)": -0.84, "rev-vdW-DF2": -0.52, "RPBE": -0.08, "ωB97M-V": -0.68}, "agreement": "The slab's 4 methods with dispersion agree on the sign, and span 0.32 eV, or 47% of r²SCAN+rVV10's value. RPBE, without dispersion, has the same sign as r²SCAN+rVV10.", "zero_point_term_to_add_eV": {"r²SCAN+rVV10": 0.06}}, {"quantity": "reaction energy", "definition": "The energy of the path's end less that of the reactants apart. It's negative where the step releases energy. The product is the minimum in which this path ends, and may not be the lowest.", "eV": {"r²SCAN+rVV10": -1.8, "HSE06-D3(BJ)": -2.01, "rev-vdW-DF2": -1.64, "RPBE": -1.2, "ωB97M-V": -1.87}, "agreement": "The slab's 4 methods with dispersion agree on the sign, and span 0.37 eV, or 21% of r²SCAN+rVV10's value. RPBE, without dispersion, has the same sign as r²SCAN+rVV10.", "zero_point_term_to_add_eV": {"r²SCAN+rVV10": 0.14}}, {"quantity": "reaction energy to the lowest product found", "definition": "The same equation's energy, to the lowest product of a separate search over sites and conformers, which a learned potential proposed and DFT relaxed. No path to that product was calculated. This case's series take this value. Its route or site, before it relaxed: AsH₂ goes to the Ga atom and H to the N atom. In it N2 is bonded to H74, Ga14, Ga5 and Ga4; Ga5 is bonded to N2, As17, As3 and As73; As73 is bonded to H76, H75, Ga5 and Ga4; H74 is bonded to N2.", "eV": {"r²SCAN+rVV10": -2.05, "HSE06-D3(BJ)": -2.28, "rev-vdW-DF2": -1.82, "RPBE": -1.34, "ωB97M-V": -2.06}, "agreement": "The slab's 4 methods with dispersion agree on the sign, and span 0.46 eV, or 22% of r²SCAN+rVV10's value. RPBE, without dispersion, has the same sign as r²SCAN+rVV10."}], "rate_constants": {"about": "log₁₀ of rates in s⁻¹ over one saddle at one site, by harmonic transition-state theory. Each takes its method's energies, and r²SCAN+rVV10's quantum vibrations of the atoms that the zero-point terms cover, with those under 50 cm⁻¹ raised to that. The spread is that of the methods with dispersion. It isn't the whole error, since tunnelling, other paths, anharmonic motion and the other atoms' entropy are left out. None is given where a barrier is too low for the theory, or from a molecule that the method binds by under 3kT. They haven't been checked against measurements, and aren't rates of growth or etching.", "tables": [{"of": "From the gas over the saddle. It's for a free site and an ideal gas at 1 Torr, and holds while adsorbed molecules mostly desorb again. None is given where they would mostly fill the site.", "rates": [{"celsius": 400, "log10_per_second": {"r²SCAN+rVV10": 1.1, "HSE06-D3(BJ)": 1.9, "rev-vdW-DF2": 0.7, "RPBE": -2.6, "ωB97M-V": -0.3}, "spread_in_decades": 2.2}, {"celsius": 550, "log10_per_second": {"r²SCAN+rVV10": 1.5, "HSE06-D3(BJ)": 2.1, "rev-vdW-DF2": 1.2, "RPBE": -1.5, "ωB97M-V": 0.3}, "spread_in_decades": 1.8}, {"celsius": 700, "log10_per_second": {"r²SCAN+rVV10": 1.8, "HSE06-D3(BJ)": 2.3, "rev-vdW-DF2": 1.5, "RPBE": -0.8, "ωB97M-V": 0.8}, "spread_in_decades": 1.5}]}, {"of": "From the adsorbed complex over the saddle. The molecule can desorb instead, so this doesn't rank gases by how readily they react.", "rates": [{"celsius": 400, "log10_per_second": {"r²SCAN+rVV10": 6.7, "HSE06-D3(BJ)": 6.2, "rev-vdW-DF2": 7.5, "RPBE": null, "ωB97M-V": 5.2}, "spread_in_decades": 2.3}, {"celsius": 550, "log10_per_second": {"r²SCAN+rVV10": 7.8, "HSE06-D3(BJ)": 7.4, "rev-vdW-DF2": 8.4, "RPBE": null, "ωB97M-V": 6.6}, "spread_in_decades": 1.8}, {"celsius": 700, "log10_per_second": {"r²SCAN+rVV10": 8.6, "HSE06-D3(BJ)": 8.3, "rev-vdW-DF2": 9.1, "RPBE": null, "ωB97M-V": 7.6}, "spread_in_decades": 1.5}]}, {"of": "Backwards from the path's end over the saddle.", "rates": [{"celsius": 400, "log10_per_second": {"r²SCAN+rVV10": -0.7, "HSE06-D3(BJ)": -1.5, "rev-vdW-DF2": 0.1, "RPBE": 0.1, "ωB97M-V": -2.7}, "spread_in_decades": 2.8}, {"celsius": 550, "log10_per_second": {"r²SCAN+rVV10": 1.8, "HSE06-D3(BJ)": 1.2, "rev-vdW-DF2": 2.5, "RPBE": 2.5, "ωB97M-V": 0.2}, "spread_in_decades": 2.3}, {"celsius": 700, "log10_per_second": {"r²SCAN+rVV10": 3.6, "HSE06-D3(BJ)": 3.1, "rev-vdW-DF2": 4.2, "RPBE": 4.2, "ωB97M-V": 2.3}, "spread_in_decades": 1.9}]}]}, "states": {"about": "All of these are r²SCAN+rVV10's, unless a key names another method. An atom's number is its place in the cell, and a bonded neighbour is any atom within about 1.3 times the sum of the covalent radii, which at a saddle can be a mere contact. Energies count from the surface before the step, with any arriving gas far away. An imaginary wavenumber is from DFT's curvature along a direction that the optimiser's model gave, so its size is a lower limit. Stiff vibrations are the harmonic ones above 1300 cm⁻¹, of the atoms around the reacting bonds alone. A slab's gap and edges are those of the whole thin slab at its k-points, surface states and underside included, so they aren't the material's own. Those points omit Γ, so they can overstate even the slab's gap, and serve only to compare states. Where a molecule has no bound empty level, its LUMO is a state of its box. The dipole is the whole cell's, and is positive where its positive end is on top.", "in_order": [{"state": "the surface before the step", "is": "a minimum", "bonded_neighbours_Å": {"N2": "Ga5 1.89, Ga4 1.89, Ga14 1.93", "Ga5": "N2 1.89, As17 2.43, As3 2.51"}, "bader_charges_e": {"N2": -1.53, "Ga5": 1.0}, "gap_eV": {"r²SCAN+rVV10": 1.73, "HSE06-D3(BJ)": 2.12}, "band_edges_from_the_vacuum_eV": {"r²SCAN+rVV10": {"highest_filled": -5.34, "lowest_empty": -3.61}, "HSE06-D3(BJ)": {"highest_filled": -5.51, "lowest_empty": -3.39}}, "dipole_e_Å": -0.04}, {"state": "the arriving gas", "is": "a molecule of AsH₃", "lengths_Å": {"As73–H74": 1.52}, "stiff_vibrations_per_cm": [2189, 2204, 2204], "bonded_neighbours_Å": {"As73": "H76 1.52, H75 1.52, H74 1.52", "H74": "As73 1.52"}, "bader_charges_e": {"As73": 0.75, "H74": -0.25}, "homo_lumo_gap_eV": {"r²SCAN+rVV10": 6.79, "HSE06-D3(BJ)": 6.85}}, {"state": "the adsorbed complex", "is": "a minimum off the path, the lowest that was found with the gas whole, which may lie at another site", "energy_eV": -0.68, "lengths_Å": {"As73–H74": 1.5, "As73–Ga5": 2.64, "As73–As8": 3.87}, "stiff_vibrations_per_cm": [2227, 2251, 2267], "bonded_neighbours_Å": {"Ga5": "N2 1.92, As17 2.45, As3 2.55, As73 2.64", "As8": "Ga11 2.41, Ga10 2.42, Ga20 2.48", "As73": "H75 1.50, H74 1.50, H76 1.51, Ga5 2.64", "H74": "As73 1.50"}, "bader_charges_e": {"Ga5": 1.03, "As8": -0.69, "As73": 0.73, "H74": -0.2, "sum over the atoms from the gas": 0.13}, "gap_eV": {"r²SCAN+rVV10": 1.73, "HSE06-D3(BJ)": 2.13}, "dipole_e_Å": 0.34}, {"state": "the path's start", "is": "a minimum", "energy_eV": -0.4, "lengths_Å": {"As73–Ga5": 3.47, "H74–N2": 3.2, "As73–H74": 1.52}}, {"state": "the saddle", "is": "a saddle", "energy_eV": 0.22, "lengths_Å": {"As73–Ga5": 2.91, "H74–N2": 1.47, "As73–H74": 1.76}, "angles_deg": {"H74–As73–Ga5": 47, "As73–H74–N2": 150}, "imaginary_wavenumber_per_cm": 1167, "stiff_vibrations_per_cm": [1989, 2109], "bonded_neighbours_Å": {"N2": "Ga4 1.93, Ga14 1.95, Ga5 2.00", "Ga5": "N2 2.00, As17 2.43, As3 2.52, As73 2.91", "As73": "H76 1.53, H75 1.55, H74 1.76, Ga5 2.91", "H74": "As73 1.76"}, "bader_charges_e": {"N2": -1.47, "Ga5": 1.01, "As73": 0.4, "H74": 0.13, "sum over the atoms from the gas": -0.04}, "gap_eV": {"r²SCAN+rVV10": 1.77, "HSE06-D3(BJ)": 2.16}, "dipole_e_Å": -0.11}, {"state": "the path's end", "is": "a minimum", "energy_eV": -1.8, "lengths_Å": {"As73–Ga5": 2.44, "H74–N2": 1.03, "As73–H74": 3.22}, "stiff_vibrations_per_cm": [2105, 2178, 3384], "bonded_neighbours_Å": {"N2": "H74 1.03, Ga4 1.99, Ga14 1.99, Ga5 2.16", "Ga5": "N2 2.16, As73 2.44, As17 2.47, As3 2.56", "As73": "H75 1.52, H76 1.53, Ga5 2.44", "H74": "N2 1.03"}, "bader_charges_e": {"N2": -1.4, "Ga5": 0.88, "As73": 0.25, "H74": 0.35, "sum over the atoms from the gas": 0.1}, "gap_eV": {"r²SCAN+rVV10": 1.76, "HSE06-D3(BJ)": 2.15}, "dipole_e_Å": -0.15}]}, "structures": {"about": "Positions in Å of the reacting groups and the atoms that hold them, with the vacuum along +z. The slab is periodic in its plane, so two bonded atoms may be printed a cell apart. The minima and saddles are r²SCAN+rVV10's.", "the path's start": "N2 3.99 1.37 14.67; As3 7.85 1.13 15.47; Ga4 2.28 2.19 14.72; Ga5 5.68 2.22 14.75; Ga14 4.00 0.01 13.32; As17 5.95 4.14 13.26; As73 4.42 3.76 17.59; H74 4.45 2.24 17.72; H75 5.38 3.73 16.39; H76 3.21 3.69 16.66", "the saddle": "N2 3.96 1.38 14.73; As3 7.87 1.13 15.45; Ga4 2.22 2.21 14.66; Ga5 5.73 2.31 14.82; Ga14 3.99 0.01 13.34; As17 5.95 4.16 13.25; As73 4.74 2.47 17.55; H74 4.27 1.49 16.16; H75 5.67 3.37 16.69; H76 3.57 3.37 17.15", "the path's end": "N2 3.90 1.33 14.71; As3 7.87 1.13 15.47; Ga4 2.13 2.23 14.67; Ga5 5.70 2.45 15.15; Ga14 4.00 0.01 13.22; As17 5.95 4.08 13.31; As73 4.93 3.20 17.35; H74 3.85 0.75 15.55; H75 5.69 4.51 17.24; H76 3.70 3.82 16.70"}, "run_times": ["relaxations with the learned potential PET-MAD and D3(BJ) (72 atoms): 24 s on 8 vCPUs (Intel Xeon).", "search for the step's paths with the learned potential PET-MAD and D3(BJ) (76 atoms): 2,513 s on 16 vCPUs (AMD EPYC).", "r²SCAN+rVV10 relaxation in our DFT code, with the learned potential PET-MAD choosing the steps, 7 runs (72 to 76 atoms): 52 to 245 s each on 16 vCPUs (AMD EPYC, Intel Xeon).", "r²SCAN+rVV10 single point in our DFT code, with a search for lower electronic states, 10 runs (72 to 76 atoms): 139 to 321 s each on 16 vCPUs (AMD EPYC, AMD EPYC 9755, Intel Xeon).", "r²SCAN+rVV10 relaxation of a molecule in our DFT code, with the learned potential PET-MAD choosing the steps (4 atoms): 14 s on 8 vCPUs (AMD EPYC).", "r²SCAN+rVV10 single point of a molecule in our DFT code, with a search for lower electronic states (4 atoms): 15 s on 8 vCPUs (AMD EPYC).", "r²SCAN+rVV10 search for saddles and their ends in our DFT code, with the learned potential PET-MAD choosing the steps (76 atoms): 1,461 s on 16 vCPUs (Intel Xeon).", "search for the lowest product with the learned potential PET-MAD and D3(BJ) (76 atoms): 260 s on 16 vCPUs (AMD EPYC).", "rev-vdW-DF2 single point in our DFT code, with a search for lower electronic states, 2 runs (72 to 76 atoms): 87 to 169 s each on 16 vCPUs (AMD EPYC, Intel Xeon).", "RPBE single point in our DFT code, with a search for lower electronic states, 2 runs (72 to 76 atoms): 66 to 88 s each on 16 vCPUs (AMD EPYC, Intel Xeon).", "HSE06-D3(BJ) single point in our DFT code, with a search for lower electronic states, 2 runs (72 to 76 atoms): 613 to 1,067 s each on 16 vCPUs (AMD EPYC).", "ωB97M-V single point in our DFT code, with a search for lower electronic states, 2 runs (72 to 76 atoms): 2,434 to 4,023 s each on 16 vCPUs (AMD EPYC, AMD EPYC 9755).", "rev-vdW-DF2 single point of a molecule in our DFT code, with a search for lower electronic states (4 atoms): 11 s on 8 vCPUs (AMD EPYC).", "RPBE single point of a molecule in our DFT code, with a search for lower electronic states (4 atoms): 7 s on 8 vCPUs (AMD EPYC).", "HSE06-D3(BJ) single point of a molecule in our DFT code, with a search for lower electronic states (4 atoms): 12 s on 8 vCPUs (AMD EPYC).", "ωB97M-V single point of a molecule in our DFT code, with a search for lower electronic states (4 atoms): 36 s on 8 vCPUs (AMD EPYC).", "rev-vdW-DF2 single points on 3 structures in our DFT code, with a search for lower electronic states (76 atoms): 495 s on 16 vCPUs (Intel Xeon).", "RPBE single points on 3 structures in our DFT code, with a search for lower electronic states (76 atoms): 234 s on 16 vCPUs (AMD EPYC).", "HSE06-D3(BJ) single points on 3 structures in our DFT code, with a search for lower electronic states (76 atoms): 82 s on one H100.", "ωB97M-V single points on 3 structures in our DFT code, with a search for lower electronic states (76 atoms): 167 s on one H100.", "r²SCAN+rVV10 force constants by finite differences in our DFT code, 4 runs (72 to 76 atoms): 885 to 1,342 s each on 16 vCPUs (AMD EPYC, Intel Xeon).", "r²SCAN+rVV10 force constants by finite differences in our DFT code (4 atoms): 38 s on 8 vCPUs (AMD EPYC)."]}